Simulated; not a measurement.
{"material": "amorphous SiO₂/largely crystalline HfO₂ with an oxide layer of 75% Ac and 25% Mg", "family": "dipole layers between amorphous silica and largely crystalline hafnia", "design": {"dopant": "Mg", "codopant": "Ac", "share": 75}, "added_cations_1e14_per_cm2": {"Ac": 5.44, "Mg": 1.81}, "method": "Learned potentials made this structure. NEP89 quenched the two films, and PET-MAD relaxed them, and then, with every mass set to 25 u, melted the middle of the stack at 5000 K, held it at 3200 K for 4.5 ps, cooled it to 1400 K in 9 ps and then to 100 K, and relaxed it. r²SCAN at 500 eV (PAW, Γ point, dipole correction) then relaxed it for up to 12 steps, towards 0.12 eV/Å. Atoms tagged 0 stayed where the potentials put them, and those tagged 2 moved as one body. The undoped stacks' and crystalline oxides' values were calculated beforehand in the DFT code, with the same PAW files. A threshold shift is the vacuum step of a blank, which is the same stack with a layer of HfO₂, less this stack's.", "check_against_measurements": "This method missed its check: for six elements, differences between mean shifts were 0.32 V off, where 0.25 was allowed and predicting no change gives 0.44. That supports a large change's direction, and not its size. The other quantities are unchecked. No measured shift was compared for Ac.", "limits": "There is no silicon channel, gate metal or fixed charge, and the layer was put at the interface by hand. The potentials have no explicit long-range electrostatics. PET-MAD's energies favour large dipoles more than r²SCAN's do, so it probably exaggerates differences between layers. The slab's free faces can set its gap. The melt's height is fixed by an assumed volume for each oxide, which the added thickness mostly repeats.", "note": "This is one small glass. Its step scatters from glass to glass by 0.6 to 1.2 V, depending on the layer, so only the mean of many is a prediction. A state's shares are as the DFT code divides it among the atoms, and another division would give other shares.", "zero_of_the_shifts": "The blank only adds HfO₂ to HfO₂, which should shift nothing, yet its vacuum step lies 0.26 ± 0.05 V from that of the stack with no layer, for an unknown cause. So the zero of these shifts is unsure by about that much, and those from the blank were mostly more negative than the measured ones.", "threshold_shift_of_all_cells_V": {"mean": -0.437, "standard_error": 0.076, "cells": 127, "mean_from_the_stack_with_no_layer": -0.168}, "r2SCAN": {"vacuum_step_hafnia_less_silica_eV": -2.012, "slab_gap_eV": 3.742, "highest_filled_state_shares": {"Si": 0.04, "O": 0.95, "Hf": 0.0, "Ac": 0.0, "Mg": 0.01}, "lowest_empty_state_shares": {"Si": 0.0, "O": 0.39, "Hf": 0.59, "Ac": 0.01, "Mg": 0.0}, "threshold_shift_V": -0.01, "largest_force_left_eV_per_angstrom": 0.111, "dopants": {"Ac": {"effective_coordination_number": 5.98, "oxygen_bond_angstrom": 2.553, "share_of_its_oxygens_on_Si": 0.42, "share_of_its_oxygens_on_Hf": 0.64}, "Mg": {"effective_coordination_number": 3.82, "oxygen_bond_angstrom": 1.966, "share_of_its_oxygens_on_Si": 0.75, "share_of_its_oxygens_on_Hf": 0.25}}, "Si_O_Si_bridges": 39, "oxygens_on_one_Si": 18, "O_O_bonds": 0}, "structure_from_the_learned_potentials": {"cell_angstrom": [10.5, 10.5, 30.0], "elements": "Si O Si O Si O Si Si O O O Si O Si O O O Si O O O O Si O Si O O O O Si O O O O O O Si Si Si Si Si O O O O O Si O O O O O O O O O Si O O O Si Si O O O Si O Si O O Si Si O O Hf Hf O O Hf O Hf O O O O Hf Hf O Hf O Hf O O Hf O O O O O Hf O Hf O O O O Hf O O O O Hf O O Hf O O Hf Hf O O Hf O Hf Hf O Hf O O O Hf O O O Hf O O O O O O Hf Hf O Ac O Mg Mg Ac O O O Ac O O O Ac O Ac O O O Ac", "tags": "0101000011111101111111011001100100101110100001111000001000010100110100101212211221211221122211122111212111112212111122111222121212212212221212221111111111111111111", "positions_angstrom": [[3.743, 9.258, 7.58], [3.192, 4.143, 10.367], [0.996, 9.025, 6.739], [5.549, 3.184, 11.384], [5.669, 6.847, 7.746], [3.729, 0.395, 7.794], [1.188, 6.043, 6.419], [9.689, 3.949, 6.188], [5.641, 8.151, 13.473], [3.519, 9.73, 12.171], [0.703, 7.824, 13.343], [8.77, 1.657, 9.622], [0.862, 8.008, 10.666], [1.852, 4.601, 11.147], [6.398, 7.084, 9.171], [9.743, 6.138, 12.097], [4.096, 4.92, 13.674], [8.238, 5.847, 12.78], [0.541, 4.636, 10.177], [9.257, 0.835, 11.019], [7.39, 5.955, 11.292], [8.094, 1.687, 15.446], [3.985, 4.706, 6.541], [9.747, 3.789, 15.552], [9.538, 2.314, 14.969], [5.349, 4.508, 5.615], [6.988, 3.467, 7.449], [8.607, 3.147, 10.102], [1.294, 0.973, 12.362], [10.188, 5.199, 8.854], [9.614, 4.097, 7.815], [9.785, 8.92, 15.515], [8.946, 6.193, 9.138], [3.477, 3.138, 6.779], [9.819, 10.047, 13.221], [4.702, 2.614, 8.861], [2.829, 3.906, 13.815], [5.668, 0.068, 15.419], [4.291, 2.907, 10.422], [4.295, 1.884, 7.476], [10.164, 0.916, 12.386], [2.595, 9.152, 6.431], [4.532, 5.652, 7.791], [8.241, 4.316, 5.482], [0.747, 9.041, 8.349], [3.58, 1.6, 11.079], [0.556, 7.036, 11.925], [7.936, 8.424, 10.723], [7.773, 4.309, 13.067], [8.18, 1.117, 6.444], [0.695, 7.567, 6.072], [9.844, 1.242, 8.454], [0.072, 10.287, 6.25], [0.232, 5.026, 5.602], [1.839, 10.39, 10.214], [2.716, 5.594, 6.016], [6.854, 4.629, 6.297], [5.634, 1.477, 6.664], [7.288, 1.22, 8.855], [9.72, 2.154, 13.361], [9.772, 1.103, 6.802], [0.258, 9.147, 14.23], [5.046, 8.304, 7.244], [3.22, 8.6, 8.973], [4.376, 9.497, 15.652], [7.782, 6.993, 10.043], [6.85, 6.189, 6.807], [1.706, 8.929, 9.601], [0.929, 5.877, 8.03], [10.278, 2.436, 6.004], [2.598, 0.408, 11.535], [7.044, 1.832, 7.359], [2.42, 9.409, 17.961], [3.055, 3.13, 22.505], [8.864, 10.446, 16.35], [1.806, 6.622, 24.091], [5.909, 4.876, 24.515], [9.261, 10.351, 18.28], [2.917, 9.866, 19.888], [0.66, 4.873, 24.518], [1.807, 3.124, 24.091], [4.447, 1.034, 20.808], [8.304, 3.124, 22.505], [7.371, 8.857, 20.077], [9.105, 4.951, 20.849], [9.718, 8.372, 22.987], [7.056, 3.124, 24.092], [4.291, 4.9, 20.916], [0.766, 2.612, 19.25], [0.662, 8.373, 24.511], [4.469, 8.376, 22.987], [5.583, 10.126, 22.702], [4.41, 4.395, 17.346], [2.482, 5.096, 16.846], [9.767, 1.58, 20.703], [0.662, 1.375, 24.514], [8.303, 6.627, 22.504], [5.921, 0.55, 13.877], [7.319, 1.083, 20.175], [6.012, 5.476, 17.847], [3.102, 4.878, 24.463], [7.882, 6.859, 20.35], [0.332, 6.621, 22.702], [1.912, 1.073, 19.739], [6.59, 3.862, 19.369], [8.62, 6.29, 18.609], [5.872, 10.167, 20.362], [9.649, 8.261, 20.778], [0.334, 3.125, 22.701], [3.053, 10.124, 22.503], [6.994, 9.679, 15.905], [9.719, 4.872, 22.988], [0.617, 5.547, 17.528], [9.366, 3.301, 18.603], [8.97, 10.194, 20.2], [2.242, 8.058, 20.378], [8.353, 1.378, 24.463], [1.805, 10.123, 24.088], [3.912, 8.245, 17.229], [4.646, 8.594, 20.96], [6.007, 6.552, 19.683], [9.719, 1.375, 22.987], [5.911, 1.374, 24.516], [7.055, 6.625, 24.09], [8.137, 3.127, 20.324], [3.104, 8.374, 24.462], [4.015, 6.763, 20.407], [3.103, 1.376, 24.456], [5.194, 1.38, 16.227], [8.35, 4.876, 24.46], [4.469, 4.876, 22.988], [1.97, 4.426, 15.104], [8.354, 8.375, 24.463], [8.303, 10.126, 22.506], [9.233, 4.748, 17.197], [5.583, 3.125, 22.703], [3.054, 6.625, 22.504], [5.912, 8.377, 24.514], [8.01, 6.794, 14.016], [0.33, 10.124, 22.701], [7.322, 4.766, 16.582], [4.471, 1.374, 22.986], [7.057, 10.125, 24.092], [5.582, 6.627, 22.7], [2.55, 1.011, 15.963], [2.0, 2.973, 17.674], [6.75, 7.734, 15.093], [7.274, 3.945, 11.125], [0.654, 6.403, 19.821], [1.707, 9.656, 14.682], [2.937, 6.957, 16.039], [5.706, 7.179, 16.807], [5.926, 3.137, 14.301], [1.932, 6.128, 11.83], [3.441, 2.456, 14.236], [10.478, 1.213, 15.79], [6.201, 9.656, 11.885], [1.561, 4.124, 20.078], [4.042, 3.04, 19.571], [4.753, 9.761, 18.767], [3.386, 6.518, 18.547], [1.819, 3.74, 12.526], [3.379, 7.654, 13.704]]}, "structure_after_r2SCAN": {"cell_angstrom": [10.5, 10.5, 30.0], "elements": "Si O Si O Si O Si Si O O O Si O Si O O O Si O O O O Si O Si O O O O Si O O O O O O Si Si Si Si Si O O O O O Si O O O O O O O O O Si O O O Si Si O O O Si O Si O O Si Si O O Hf Hf O O Hf O Hf O O O O Hf Hf O Hf O Hf O O Hf O O O O O Hf O Hf O O O O Hf O O O O Hf O O Hf O O Hf Hf O O Hf O Hf Hf O Hf O O O Hf O O O Hf O O O O O O Hf Hf O Ac O Mg Mg Ac O O O Ac O O O Ac O Ac O O O Ac", "tags": "0101000011111101111111011001100100101110100001111000001000010100110100101212211221211221122211122111212111112212111122111222121212212212221212221111111111111111111", "positions_angstrom": [[3.743, 9.258, 7.58], [3.228, 4.282, 10.206], [0.996, 9.025, 6.739], [5.604, 3.393, 11.276], [5.669, 6.847, 7.746], [3.729, 0.395, 7.794], [1.188, 6.043, 6.419], [9.689, 3.949, 6.188], [5.868, 8.355, 13.134], [3.586, 9.823, 11.86], [0.81, 7.82, 13.343], [8.771, 1.662, 9.603], [0.925, 8.312, 10.766], [1.881, 4.688, 10.999], [6.398, 7.084, 9.171], [9.81, 6.272, 11.983], [4.124, 5.164, 13.404], [8.353, 5.944, 12.732], [0.52, 4.594, 10.129], [9.222, 0.782, 10.955], [7.435, 6.117, 11.304], [8.176, 1.906, 15.171], [3.985, 4.706, 6.541], [9.821, 4.015, 15.192], [9.608, 2.517, 14.68], [5.349, 4.508, 5.615], [6.988, 3.467, 7.449], [8.619, 3.146, 10.08], [1.33, 1.004, 12.176], [10.188, 5.199, 8.854], [9.614, 4.097, 7.815], [9.989, 9.043, 15.462], [8.946, 6.193, 9.138], [3.477, 3.138, 6.779], [9.918, 10.101, 13.175], [4.702, 2.614, 8.861], [2.924, 4.093, 13.589], [5.786, 0.265, 15.1], [4.327, 3.065, 10.376], [4.295, 1.884, 7.476], [10.214, 0.931, 12.261], [2.595, 9.152, 6.431], [4.532, 5.652, 7.791], [8.241, 4.316, 5.482], [0.747, 9.041, 8.349], [3.623, 1.792, 11.082], [0.622, 7.165, 11.874], [8.04, 8.548, 10.521], [7.936, 4.391, 12.95], [8.18, 1.117, 6.444], [0.695, 7.567, 6.072], [9.844, 1.242, 8.454], [0.072, 10.287, 6.25], [0.232, 5.026, 5.602], [1.942, 10.62, 9.955], [2.716, 5.594, 6.016], [6.854, 4.629, 6.297], [5.634, 1.477, 6.664], [7.288, 1.22, 8.855], [9.794, 2.257, 13.094], [9.772, 1.103, 6.802], [0.429, 9.208, 14.146], [5.046, 8.304, 7.244], [3.22, 8.6, 8.973], [4.504, 9.701, 15.268], [7.816, 7.075, 10.001], [6.85, 6.189, 6.807], [1.739, 9.079, 9.58], [0.929, 5.877, 8.03], [10.278, 2.436, 6.004], [2.658, 0.543, 11.346], [7.044, 1.832, 7.359], [2.446, 9.732, 17.506], [2.971, 3.497, 22.065], [8.972, 10.642, 16.024], [1.723, 6.989, 23.651], [5.826, 5.244, 24.075], [9.306, 10.681, 17.947], [2.874, 10.206, 19.427], [0.576, 5.24, 24.077], [1.723, 3.491, 23.651], [4.361, 1.34, 20.357], [8.221, 3.491, 22.065], [7.319, 9.208, 19.659], [9.022, 5.331, 20.418], [9.634, 8.739, 22.547], [6.973, 3.492, 23.652], [4.209, 5.283, 20.507], [0.683, 2.927, 18.781], [0.578, 8.74, 24.071], [4.385, 8.743, 22.547], [5.5, 10.493, 22.261], [4.412, 4.732, 17.01], [2.469, 5.395, 16.496], [9.707, 1.939, 20.306], [0.578, 1.742, 24.074], [8.22, 6.995, 22.064], [6.07, 0.785, 13.584], [7.277, 1.436, 19.731], [6.056, 5.738, 17.485], [3.019, 5.245, 24.023], [7.814, 7.208, 19.901], [0.249, 6.988, 22.261], [1.808, 1.369, 19.288], [6.516, 4.204, 19.014], [8.446, 6.59, 18.129], [5.82, 10.515, 19.87], [9.578, 8.603, 20.364], [0.251, 3.492, 22.261], [2.969, 10.491, 22.063], [7.114, 9.882, 15.593], [9.636, 5.24, 22.548], [0.569, 5.86, 17.098], [9.305, 3.666, 18.153], [8.915, 10.547, 19.824], [2.164, 8.442, 19.966], [8.27, 1.745, 24.023], [1.722, 10.49, 23.648], [3.918, 8.496, 16.788], [4.573, 8.974, 20.529], [5.936, 6.912, 19.295], [9.636, 1.742, 22.547], [5.827, 1.742, 24.076], [6.971, 6.992, 23.65], [8.098, 3.474, 19.863], [3.02, 8.742, 24.022], [3.956, 7.131, 19.975], [3.019, 1.744, 24.016], [5.314, 1.546, 15.96], [8.267, 5.243, 24.02], [4.385, 5.243, 22.548], [1.998, 4.606, 14.821], [8.27, 8.742, 24.023], [8.219, 10.493, 22.066], [9.198, 5.098, 16.689], [5.499, 3.492, 22.262], [2.97, 6.992, 22.064], [5.828, 8.745, 24.074], [8.185, 6.812, 14.049], [0.247, 10.491, 22.261], [7.258, 4.898, 16.187], [4.387, 1.742, 22.545], [6.973, 10.492, 23.652], [5.499, 6.994, 22.26], [2.626, 1.22, 15.688], [2.039, 3.304, 17.339], [6.852, 7.976, 14.8], [7.348, 4.095, 11.052], [0.593, 6.75, 19.367], [1.874, 9.797, 14.445], [2.974, 7.186, 15.629], [5.711, 7.427, 16.452], [6.017, 3.342, 14.216], [1.954, 6.24, 11.591], [3.577, 2.68, 14.019], [10.562, 1.449, 15.523], [6.294, 9.954, 11.547], [1.428, 4.426, 19.675], [3.919, 3.398, 19.201], [4.751, 10.028, 18.304], [3.247, 6.837, 18.175], [1.876, 3.83, 12.356], [3.6, 7.739, 13.296]]}, "run_times": ["melt and quench of 2 cells with the learned potential PET-MAD, 64 runs (163 atoms): 2,132 to 4,833 s each on 4 vCPUs (AMD EPYC, Intel Xeon).", "r²SCAN relaxation, 127 runs (163 atoms): 269 to 2,180 s each on 16 vCPUs (AMD EPYC, Intel Xeon).", "HSE06 single point, 4 runs (163 atoms): 701 to 1,604 s each on 16 vCPUs (AMD EPYC, Intel Xeon)."]}